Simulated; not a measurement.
{"formula": "SrPd2P2", "space_group": "I4/mmm", "property": "surface energy and work function", "of": {"face": "(0 0 1)", "terminations": ["half a plane of P, with Sr at 1.11 Å beneath it as cut", "half a plane of P, with 2 Pd at 1.33 Å beneath it as cut"]}, "method": {"name": "r²SCAN on a slab", "program": "dft", "known_error": "In our r²SCAN tests, work functions were 0.2 eV too low on average and up to 0.7 (37 faces of 16 crystals), and five elements' mean surface energies within 21% of measurement; compounds' are untested."}, "notes": ["The surface stress is rough: in our test on one face of a metal, it went from 0.8 to 1.9 N/m with the mesh and the thickness.", "The cut leaves half of one plane on each side, and a face that ends in a whole plane can have very different values.", "The cut breaks 22.1 Sr–Pd (3.24 Å), 11.1 Pd–P (2.51 Å), 11.1 Sr–P (3.20 Å) and 2.8 P–P (2.22 Å) bonds per nm², for the two new faces together.", "The slab's two sides differ, so its energy and stress are their means, and any pair of numbers is in the order of the terminations.", "The slab is bare and stoichiometric. A learned potential (PET-OMat) chose its cut and starting positions, from which r²SCAN relaxed it, with its middle held. A reconstruction may have been missed, and no other thickness was tried."], "caution": "The crystal's structure or ground state is in some doubt; see the notes after the results.", "values": {"mean_surface_energy_J_per_m2": 0.92, "work_function_eV": [3.24, 4.65], "mean_tensile_surface_stress_averaged_over_directions_N_per_m": 0.8, "outer_atoms_move_out_from_slab_middle_A": [{"P": -0.18}, {"P": -0.35}]}, "structure": {"cell": {"a": 4.25, "c": 9.768}, "sites": [["Sr", "2a", 0, 0, 0], ["Pd", "4d", 0, 0.5, 0.25], ["P", "4e", 0, 0, 0.3862]], "relaxed_in": "r²SCAN", "starting_structure": "a measured one from the Crystallography Open Database", "slab": {"atoms": 30, "thickness_A": 14.7, "surface_cell": {"a": 6.01, "b": 6.01, "gamma": 90.0}}}, "ground_state": {"method": "r²SCAN", "program": "dft", "energy_above_hull_meV_per_atom": 6, "magnetic_order": "none"}, "notes_on_the_results": {"notes": ["The remaining notes are on the crystal's structure and ground state.", "Learned potentials relaxed some other structures of this formula and put them higher, and DFT didn't calculate them, so one may still be lower."]}, "run_times": {"this_property": ["The learned potential PET-OMat, first guess at the structure, which DFT may not use (5 atoms): 8 s on 4 vCPUs (AMD EPYC).", "The learned potential PET-OMat, screening and relaxations of candidate slabs, 3 runs (at most 112 atoms): from 25 s (1 face) to 3.5 min (12 faces) on 16 vCPUs, summing to 4.4 min.", "r²SCAN relaxation in a fixed cell, 4 runs (cell with vacuum): from 23 s (20 atoms, 81 k-points, 5 steps) to 92 s (40 atoms, 35 k-points, 9 steps) on 16 vCPUs (AMD EPYC), summing to 3.3 min.", "r²SCAN single point, 6 runs: from 18 s (10 atoms, 1,134 k-points) to 79 s (40 atoms, 70 k-points, cell with vacuum) on 16 vCPUs (AMD EPYC), summing to 4.3 min.", "r²SCAN single point, 2 runs (5 atoms): 40 s (2,873 k-points) and 59 s (2,340 k-points) on 4 vCPUs (AMD EPYC).", "Together these used 3.3 vCPU-hours.", "These runs were for 4 cuts of its faces together."]}}